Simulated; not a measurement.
{"formula": "Rb2NaRh3F12", "space_group": "R-3m", "property": "orbital make-up of the electronic states", "method": {"name": "r²SCAN, with Löwdin's projections of the states", "program": "our DFT code", "known_error": "In our tests on 61 crystals, our DFT code and VASP agreed within 0.05 eV on a centre and 1 point on a share nine times in ten, but another choice of orbitals often changes a share by 10 to 60% of itself, and typically moves a centre by 0.1 eV, or by 0.3 for an early metal's d and 0.7 for a metal's p."}, "notes": ["Our DFT code projects the states on free atoms' orbitals, made orthogonal by Löwdin's method, and our own script averages over energy, so counts and shares are approximate.", "A shell's centre is the mean energy of the middle 80% of its filled states, over all its element's atoms, and its marks are the means around their 10% and 90% points. Its count includes its share of the bonds, so a formally empty shell has one too.", "What a shell has below the lowest energy that is counted, as in the 2s bands of N, O and F, is left out, so its count can be short.", "Energies are from the valence-band top, and states are counted down to −12 eV, or −17 for Rb 4p. A shell may have gaps between its marks, so its centre is a mean and needn't be a level. Weight in a distant band can pull a mark far out, and the centre too.", "The shares of the highest filled and the lowest empty state are means over any states that are degenerate with them. Those within 0.3 eV can differ, since a flatter band nearby can outweigh that state.", "The rest of the states lies in shells that aren't named, such as most elements' outer s, or in no orbital, as between the atoms. Most metals' empty p shells aren't projected on, so their neighbours' counts and shares take in part of that weight.", "These states are calculated without spin–orbit coupling, which would split Rb 4p.", "The remaining notes are on the crystal's structure and ground state.", "In our tests on compounds of Rh, Ir, Pd, Pt or Au with oxygen or a halogen, the gap in r²SCAN was typically 30 to 50% narrower than HSE06's, which may itself be too wide."], "values": {"filled_shells": {"Rb 4p": {"electrons_per_atom": 6.0, "centre_eV": -9.52, "lower_mark_eV": -9.6, "upper_mark_eV": -9.5}, "Rh 4d": {"electrons_per_atom": 7.0, "centre_eV": -2.13, "lower_mark_eV": -6.6, "upper_mark_eV": -0.1}, "F 2p": {"electrons_per_atom": 5.6, "centre_eV": -4.39, "lower_mark_eV": -6.7, "upper_mark_eV": -2.3}}, "shares_within_0.3_eV_of_the_valence_band_top_percent": {"Rh 4d": 70, "F 2p": 28, "the rest": 2}, "shares_within_0.3_eV_of_the_conduction_band_bottom_percent": {"Rh 4d": 72, "F 2p": 21, "the rest": 7}, "shares_of_the_highest_filled_state_percent": {"Rh 4d": 69, "F 2p": 29, "the rest": 2}, "shares_of_the_lowest_empty_state_percent": {"Rh 4d": 73, "F 2p": 20, "the rest": 7}}, "structure": {"cell": {"a": 7.334, "c": 18.503}, "sites": [["Rb", "6c", 0, 0, 0.3686], ["Na", "3a", 0, 0, 0], ["Rh", "9d", 0.5, 0, 0.5], ["F", "18h", 0.1383, 0.8617, 0.1816], ["F", "18h", 0.153, 0.847, 0.9389]], "relaxed_in": "r²SCAN", "starting_structure": "a calculated one from the Alexandria database"}, "ground_state": {"method": "r²SCAN", "program": "our DFT code", "energy_above_hull_meV_per_atom": 31, "magnetic_order": "none"}, "notes_on_the_results": {"notes": ["The highest energy at which Rb 4p holds most of the states is −9.44 eV, and the next band begins 1.30 eV above that."]}, "run_times": {"this_property": ["Our DFT code, r²SCAN single point with density of states (18 atoms, 4×4×4 k-mesh, 9×9×9 k-mesh for the density of states): 22 s on 16 vCPUs (Intel Xeon)."]}}